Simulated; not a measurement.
{"formula": "La5Ni6In11", "space_group": "Cmmm", "property": "electric field gradients and quadrupole couplings", "method": {"name": "r²SCAN", "program": "our DFT code", "known_error": "In our tests on 74 crystals, 83 quadrupole couplings of various elements lay typically 10% from the measured ones, and within 25% four times in five, though small ones can be far off."}, "notes": ["The gradients are for atoms at rest. Vzz is the tensor's principal value of largest size. A coupling is the size of eQVzz/h, for the isotope's tabulated quadrupole moment Q (Stone, IAEA, INDC(NDS)-0833, 2021). A site's number counts its element's sites in the structure's order.", "Spin–orbit coupling is left out, which can move the gradients at and beside In. In our tests it moved some heavy elements' by next to nothing, and Bi's in Bi₂Se₃ by over half."], "caution": "Some of these results are doubtful; see the notes after them.", "values": {"sites": {"La1": {"Vzz_1e21_V_per_m2": -12.3, "asymmetry": 0.9, "isotope": "139La", "quadrupole_coupling_size_MHz": 61.2, "highest_NQR_line_MHz": 12.0}, "La2": {"Vzz_1e21_V_per_m2": 3.82, "asymmetry": 0.31, "isotope": "139La", "quadrupole_coupling_size_MHz": 19.0, "highest_NQR_line_MHz": 4.04}, "Ni1": {"Vzz_1e21_V_per_m2": -1.72, "asymmetry": 0.86, "isotope": "61Ni", "quadrupole_coupling_size_MHz": 6.74, "highest_NQR_line_MHz": 3.76}, "Ni2": {"Vzz_1e21_V_per_m2": 4.48, "asymmetry": 0.53, "isotope": "61Ni", "quadrupole_coupling_size_MHz": 17.6, "highest_NQR_line_MHz": 9.18}, "In1": {"Vzz_1e21_V_per_m2": 24.4, "asymmetry": 0.0, "Vzz_axis": "along b", "isotope": "115In", "quadrupole_coupling_size_MHz": 455, "highest_NQR_line_MHz": 75.8}, "In2": {"Vzz_1e21_V_per_m2": 8.15, "asymmetry": 0.46, "Vzz_axis": "along b", "isotope": "115In", "quadrupole_coupling_size_MHz": 152, "highest_NQR_line_MHz": 24.9}, "In3": {"Vzz_1e21_V_per_m2": -5.63, "asymmetry": 0.67, "Vzz_axis": "along a", "isotope": "115In", "quadrupole_coupling_size_MHz": 105, "highest_NQR_line_MHz": 16.9}, "In4": {"Vzz_1e21_V_per_m2": 10.3, "asymmetry": 0.79, "Vzz_axis": "along c", "isotope": "115In", "quadrupole_coupling_size_MHz": 192, "highest_NQR_line_MHz": 30.4}, "In5": {"Vzz_1e21_V_per_m2": 9.69, "asymmetry": 0.52, "Vzz_axis": "along a", "isotope": "115In", "quadrupole_coupling_size_MHz": 181, "highest_NQR_line_MHz": 29.5}}}, "structure": {"cell": {"a": 14.73, "b": 14.703, "c": 4.462}, "sites": [["La", "2a", 0, 0, 0], ["La", "8q", 0.174, 0.362, 0.5], ["Ni", "4g", 0.4094, 0, 0], ["Ni", "8q", 0.1406, 0.0832, 0.5], ["In", "2c", 0.5, 0, 0.5], ["In", "4g", 0.2258, 0, 0], ["In", "4i", 0, 0.3376, 0], ["In", "4j", 0, 0.192, 0.5], ["In", "8p", 0.1538, 0.1901, 0]], "relaxed_in": "r²SCAN", "starting_structure": "a calculated one from the Materials Project"}, "ground_state": {"method": "r²SCAN", "program": "our DFT code", "energy_above_hull_meV_per_atom": 0, "magnetic_order": "none"}, "notes_on_the_results": {"notes": ["By Löwdin's projections, In1's p orbital along the axis of Vzz holds 0.59 electrons, and the two across it 0.87 each on average; In4's p orbital along the axis of Vzz holds 0.62 electrons, and the two across it 0.78 each on average; In5's p orbital along the axis of Vzz holds 0.66 electrons, and the two across it 0.78 each on average. These counts move charge from anions to cations, so they compare only between sites with like neighbours, and to about 0.03 electron. In our tests such counts followed large changes of a gradient, but not always those of about 10%.", "The gradient at Ni1 and Ni2 is less sure than the known error says. In our repeats of gradients over 0.3 × 10²¹ V/m² that passed our other checks, our DFT code's and VASP's sizes differed by over a quarter at 17 of 48 sites of Ni and 12 of 44 of Ir, against 4% of all others.", "At La1, La2, Ni1 and Ni2, a coarser mesh of k-points may change the gradient by up to a quarter, or by 0.04 × 10²¹ V/m² where it is small.", "Where the asymmetry is near 1, Vzz's sign and axis say little."]}, "run_times": {"this_property": ["Our DFT code, r²SCAN single point with electric field gradients, 2 runs (22 atoms): 33 s (192 k-points) and 50 s (360 k-points) on 16 vCPUs (AMD EPYC).", "Our DFT code, r²SCAN single point (22 atoms, 192 k-points): 40 s on 16 vCPUs (AMD EPYC).", "Together these used 33 vCPU-minutes."]}}